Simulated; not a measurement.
{"formula": "CdSnF6", "space_group": "R-3", "property": "Seebeck coefficient against doping and temperature", "of": {"carriers": "holes"}, "method": {"name": "Boltzmann equation at a constant relaxation time, on HSE06's bands with spin–orbit coupling, as our own script fitted them to its levels and r²SCAN's", "program": "The DFT code and BoltzTraP2 26.3.1", "known_error": "In our only tests with gaps over 1 eV in r²SCAN, on three oxides and TiCoSb, whose gaps reach 2.2 eV, it fell short of all 14 measured coefficients, typically by a third."}, "notes": ["BoltzTraP2 interpolated the bands from 176 k-points that symmetry leaves distinct, and misses further points near the edges by about 2 meV.", "Each mass is that of one parabolic band with as many holes and the same conductivity or Seebeck coefficient.", "The values without an axis are for grains of all orientations side by side.", "While one sign of carrier conducts, the coefficient depends on how the relaxation time changes with energy, and not on its length. The second set of values has scattering in proportion to the density of states, which in doped crystals missed measurements by more, nearly always falling short, and sometimes had the wrong sign.", "Doping only moves the Fermi level in the static crystal's bands, which is crude at 10²¹ per cm³. Phonon drag and polarons are left out, and whether the crystal can be so doped or so heated isn't calculated.", "The remaining notes are on the crystal's structure and ground state.", "The gap of a halide in r²SCAN is typically 25 to 35% too narrow, by our tests."], "caution": "Some of these results are doubtful; see the notes after them.", "structure": {"cell": {"a": 5.287, "c": 14.849}, "sites": [["Cd", "3a", 0, 0, 0], ["Sn", "3b", 0, 0, 0.5], ["F", "18f", 0.0158, 0.3109, 0.5775]], "relaxed_in": "r²SCAN", "starting_structure": "a calculated one from the Materials Project"}, "values": {"net_doping_per_cm3": [1e+18, 1e+19, 1e+20, 1e+21], "seebeck_coefficient_microvolt_per_K": {"300 K": [776, 577, 379, 183], "600 K": [838, 639, 441, 244], "900 K": [867, 668, 470, 271]}, "seebeck_coefficient_with_scattering_by_density_of_states_microvolt_per_K": {"300 K": [748, 550, 351, 152], "600 K": [808, 609, 411, 213], "900 K": [847, 648, 450, 252]}, "seebeck_coefficient_by_axis_microvolt_per_K": {"a": {"300 K": [779, 580, 382, 186], "600 K": [842, 643, 445, 247], "900 K": [870, 672, 474, 275]}, "c": {"300 K": [772, 574, 376, 178], "600 K": [833, 634, 436, 238], "900 K": [862, 664, 465, 266]}}, "conductivity_over_relaxation_time_1e18_per_ohm_m_s": {"300 K": [0.011, 0.11, 1.1, 10], "600 K": [0.0077, 0.077, 0.77, 7.3], "900 K": [0.0058, 0.058, 0.57, 5.5]}, "conductivity_over_relaxation_time_by_axis_1e18_per_ohm_m_s": {"a": {"300 K": [0.0089, 0.089, 0.88, 8.4], "600 K": [0.0065, 0.065, 0.65, 6.2], "900 K": [0.0049, 0.049, 0.49, 4.7]}, "c": {"300 K": [0.015, 0.15, 1.5, 14], "600 K": [0.01, 0.1, 1.0, 9.6], "900 K": [0.0075, 0.075, 0.74, 7.1]}}, "fermi_level_below_the_valence_band_top_eV": {"300 K": [-0.18, -0.12, -0.06, 0.01], "600 K": [-0.41, -0.29, -0.17, -0.05], "900 K": [-0.66, -0.48, -0.3, -0.12]}, "conductivity_mass_in_electron_masses": {"300 K": [2.6, 2.6, 2.6, 2.7], "600 K": [3.6, 3.6, 3.7, 3.8], "900 K": [4.9, 4.9, 4.9, 5.1]}, "seebeck_mass_in_electron_masses": {"300 K": [8.9, 8.9, 8.8, 8.2], "600 K": [7.2, 7.2, 7.2, 6.9], "900 K": [6.0, 6.0, 6.0, 5.8]}, "highest_power_factor_over_relaxation_time_1e10_W_per_m_K2_s": {"300 K": 34, "600 K": 43, "900 K": 41}, "doping_at_that_power_factor_per_cm3": {"300 K": 1e+21, "600 K": 1e+21, "900 K": 1e+21}, "seebeck_coefficient_at_that_power_factor_microvolt_per_K": {"300 K": 183, "600 K": 244, "900 K": 271}, "gap_of_these_bands_eV": 6.24}, "ground_state": {"method": "r²SCAN", "program": "dft", "energy_above_hull_meV_per_atom": 0, "magnetic_order": "none"}, "notes_on_the_results": {"notes": ["The bands are r²SCAN's, corrected by a fit to HSE06's own levels at 46 k-points. Near the edges the fit misses a point that is left out of it by about 6 meV, on average.", "The bands have a gap of 6.24 eV, against a gap of 4.88 eV in r²SCAN with spin–orbit coupling.", "Within 0.3 eV of their top, the valence bands have maxima at Γ (one valley, shared by 2 bands) and at a point near k = (0.55, −0.43, 1.01) (3 valleys, 0.08 eV lower). Here k is in the reciprocal axes of the conventional cell. Valleys with a barrier of under 15 meV between them count as one.", "The highest power factor is sought among the dopings of 10¹⁷ to 10²¹ per cm³ that give the coefficient the carriers' own sign, and leave the Fermi level within 0.5 eV of the gap. At 300, 600 and 900 K it is still rising at one of those limits."]}, "run_times": {"this_property": ["r²SCAN+SOC single point with band energies, 4 runs (8 atoms, 98 k-points): from 8 s (bands at 19 k-points) to 11 s (bands at 24 k-points) on 16 vCPUs (AMD EPYC), summing to 39 s.", "r²SCAN+SOC single point with band energies (8 atoms, 98 k-points, bands at 10 k-points): 16 s on 4 vCPUs (AMD EPYC).", "Gaussian-process model of a hybrid's correction to the bands, 3 runs: 2 s each on 4 vCPUs (AMD EPYC), summing to 6 s.", "HSE06+SOC single point with band energies, 2 runs (8 atoms, 50 k-points, light settings): 59 s (bands at 16 k-points) and 65 s (bands at 20 k-points) on 16 vCPUs (AMD EPYC).", "BoltzTraP2, band interpolation and Boltzmann transport (8 atoms, 11 bands, 176 irreducible k-points): 9 s on 4 vCPUs (AMD EPYC).", "BoltzTraP2, band interpolation and search for valleys (8 atoms, 11 bands, 176 irreducible k-points): 3 s on 4 vCPUs (AMD EPYC).", "Together these used 46 vCPU-minutes."]}}